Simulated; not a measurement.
{"formula": "Bi17W3O34", "space_group": "P1", "property": "Bader charges", "method": {"name": "r²SCAN+U (U = 3 eV on W), with Bader's analysis of the density", "program": "our DFT code", "known_error": "In our tests on over 100 crystals, our DFT code's and VASP's mean charges of an element differed by 0.01 e in the median, and by about 0.3 e at most, in perchlorates, where our DFT code's match a calculation with all the electrons."}, "notes": ["Sites are numbered by element in the order of the structure's list, and are given only where an element's atoms differ by 0.05 e or more.", "A Bader charge is not an oxidation state: in a salt it's usually smaller, and in an alloy it also counts how the atoms share the space.", "Our own script averages the atoms' charges, and gives any maximum of the density on a bond between two like atoms of a non-metal or metalloid to those atoms.", "The values leave out spin–orbit coupling.", "The remaining notes are on the crystal's structure and ground state.", "With spin–orbit coupling a gap in r²SCAN+U is usually too narrow, so it needn't be nearer the real one than the gap without.", "r²SCAN+U can choose the wrong magnetic order, or give one to a crystal that really has none."], "caution": "The crystal's structure or ground state is in some doubt; see the notes after the results.", "values": {"mean_charges_e": {"Bi": 1.91, "W": 3.13, "O": -1.23}, "charges_of_unlike_sites_e": {"Bi1": 1.37, "Bi2": 2.01, "Bi3": 1.88, "Bi4": 1.82, "Bi5": 1.99, "Bi6": 1.98, "Bi7": 1.95, "Bi8": 1.97, "Bi9": 1.87, "Bi10": 1.98, "Bi11": 1.92, "Bi12": 1.95, "Bi13": 1.95, "Bi14": 1.96, "Bi15": 1.92, "Bi16": 1.98, "Bi17": 1.93, "W1": 3.14, "W2": 3.16, "W3": 3.08, "O1": -1.14, "O2": -1.26, "O3": -1.22, "O4": -1.25, "O5": -1.24, "O6": -1.28, "O7": -1.27, "O8": -1.26, "O9": -1.21, "O10": -1.15, "O11": -1.24, "O12": -1.23, "O13": -1.24, "O14": -1.12, "O15": -1.25, "O16": -1.22, "O17": -1.27, "O18": -1.21, "O19": -1.28, "O20": -1.26, "O21": -1.25, "O22": -1.22, "O23": -1.22, "O24": -1.23, "O25": -1.21, "O26": -1.26, "O27": -1.23, "O28": -1.05, "O29": -1.25, "O30": -1.27, "O31": -1.24, "O32": -1.25, "O33": -1.25, "O34": -1.27}, "mean_basin_volumes_Å3": {"Bi": 20.3, "W": 9.4, "O": 14.5}}, "structure": {"cell": {"a": 10.409, "b": 10.31, "c": 10.463, "alpha": 105.02, "beta": 107.7, "gamma": 114.88}, "sites": [["Bi", "1a", 0, 0, 0], ["Bi", "1a", 0.0461, 0.141, 0.714], ["Bi", "1a", 0.1342, 0.336, 0.4837], ["Bi", "1a", 0.1644, 0.4598, 0.1419], ["Bi", "1a", 0.2079, 0.617, 0.827], ["Bi", "1a", 0.2891, 0.9001, 0.1972], ["Bi", "1a", 0.371, 0.0763, 0.956], ["Bi", "1a", 0.4278, 0.2595, 0.6619], ["Bi", "1a", 0.4645, 0.3673, 0.3469], ["Bi", "1a", 0.5492, 0.6835, 0.7397], ["Bi", "1a", 0.6258, 0.8243, 0.465], ["Bi", "1a", 0.6573, 0.9481, 0.1341], ["Bi", "1a", 0.7312, 0.1319, 0.8724], ["Bi", "1a", 0.8122, 0.41, 0.2472], ["Bi", "1a", 0.8657, 0.5635, 0.9375], ["Bi", "1a", 0.904, 0.7059, 0.6154], ["Bi", "1a", 0.9679, 0.8967, 0.3386], ["W", "1a", 0.2954, 0.7987, 0.544], ["W", "1a", 0.5315, 0.522, 1.0191], ["W", "1a", 0.7026, 0.2084, 0.5274], ["O", "1a", 0.0822, 0.7006, 0.4701], ["O", "1a", 0.1003, 0.9672, 0.8402], ["O", "1a", 0.1146, 0.3607, 0.6817], ["O", "1a", 0.1666, 0.1443, 0.528], ["O", "1a", 0.175, 0.6055, 0.0323], ["O", "1a", 0.2936, 0.6277, 0.6265], ["O", "1a", 0.2836, 0.6579, 0.3642], ["O", "1a", 0.3398, 0.1264, 0.1717], ["O", "1a", 0.3573, 0.9253, 0.7423], ["O", "1a", 0.3305, 0.9557, 0.4864], ["O", "1a", 0.3388, 0.8797, 1.0057], ["O", "1a", 0.3678, 0.3195, 0.8491], ["O", "1a", 0.3915, 0.4145, 0.5679], ["O", "1a", 0.4364, 0.4872, 0.1331], ["O", "1a", 0.4367, 0.63, 0.9304], ["O", "1a", 0.5463, 0.2631, 0.4825], ["O", "1a", 0.548, 0.8774, 0.6318], ["O", "1a", 0.5659, 1.0162, 0.3543], ["O", "1a", 0.6301, 0.5373, 0.8571], ["O", "1a", 0.649, 0.1597, 0.1174], ["O", "1a", 0.693, 0.7099, 0.6035], ["O", "1a", 0.6626, 0.4411, 0.0758], ["O", "1a", 0.6952, 0.4846, 0.3734], ["O", "1a", 0.7074, 0.7339, 0.1529], ["O", "1a", 0.7355, 0.2789, 0.7236], ["O", "1a", 0.7292, 0.9534, 0.9632], ["O", "1a", 0.7958, 0.0852, 0.5826], ["O", "1a", 0.8468, 0.3378, 0.4933], ["O", "1a", 0.8847, 0.8859, 0.5043], ["O", "1a", 0.9221, 0.3783, 0.0868], ["O", "1a", 0.907, 0.0607, 0.2951], ["O", "1a", 0.9189, 0.6083, 0.7729], ["O", "1a", 0.9533, 0.164, 0.8886], ["O", "1a", 1.0277, 0.8249, 0.0932]], "relaxed_in": "r²SCAN+U (U = 3 eV on W)", "starting_structure": "a calculated one from the Materials Project"}, "ground_state": {"method": "r²SCAN+U", "program": "our DFT code", "energy_above_hull_meV_per_atom": 68, "magnetic_order": "ferromagnetic", "kind_of_order_is_decided_in_this_method": false}, "notes_on_the_results": {"notes": ["The remaining notes are on the crystal's structure and ground state.", "The crystal's relaxation moved far from the starting structure.", "Started from a learned potential's guess instead, DFT relaxes the crystal into another form, with space group P1 and 16.14 Å³ per atom, which is 9 meV per atom lower.", "Another structure of this formula, one from the Materials Project in space group P1 too but with its atoms arranged differently, lies 19 meV per atom below the crystal.", "The magnetic order is undecided, since no order with opposed spins was tried.", "The ground state's band edges weren't searched for again with spin–orbit coupling, so its gap with that may be too wide.", "Where a spin is spread over several atoms, as here, the gap in r²SCAN+U was mostly from a tenth to nearly all of HSE06's in our tests."]}, "run_times": {"this_property": ["Our DFT code, r²SCAN+U single point with Bader charges (54 atoms, 4×4×4 k-mesh, spin-polarised): 10 min on 16 vCPUs (AMD EPYC)."]}}